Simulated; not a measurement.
{"formula": "La3Zn3Ge2SbO14", "space_group": "P321", "property": "phonon spectrum", "method": {"name": "harmonic phonons by finite displacements in r²SCAN", "program": "Our DFT code for the forces and phonopy 4.13 for the interpolation, with our own scripts for the force constants and sums", "known_error": "In our tests of r²SCAN, 11 of 136 crystals with a measured structure had an imaginary mode, and in 7 crystals whose lowest mode was at 20i to 73i cm⁻¹, VASP's lay within 9 cm⁻¹ of it."}, "notes": ["The force constants are from frozen waves at 4 distinct wavevectors, on a superlattice that is at least 10 Å across.", "The LO–TO splitting is from Born charges and ε∞ found by perturbation theory in our DFT code with r²SCAN.", "The optical frequencies at Γ are without the shift of the longitudinal modes.", "The zone's boundary is listed only where a wave doubles the cell.", "The dispersion's lines are in the reciprocal axes of the conventional cell, and run from Γ up to the wave that doubles the primitive cell. A point with * is interpolated, which is least sure for the lowest branches, and can make a real mode imaginary. At ζ = 0 the longitudinal modes have their shift for that direction.", "A negative frequency is an imaginary one.", "The values leave out spin–orbit coupling.", "The remaining notes are on the crystal's structure and ground state.", "The gap in r²SCAN is typically 20 to 30% too narrow, by our tests."], "caution": "Some of these results are doubtful; see the notes after them.", "values": {"has_imaginary_modes": true, "most_imaginary_frequency_cm-1": -57, "most_imaginary_at": "Γ", "highest_frequency_cm-1": 794, "optical_frequencies_at_gamma_cm-1": [-57, 84, 84, 89, 90, 90, 105, 105, 112, 112, 115, 120, 149, 151, 151, 152, 171, 171, 182, 182, 188, 190, 214, 214, 218, 220, 220, 248, 248, 257, 269, 273, 273, 292, 292, 320, 325, 325, 353, 353, 408, 408, 433, 433, 446, 455, 455, 470, 507, 548, 548, 572, 572, 580, 597, 656, 656, 670, 716, 716, 720, 726, 749, 749, 779, 782], "highest_longitudinal_frequency_at_gamma_cm-1": 794, "frequencies_at_zone_boundary_cm-1": {"M": [37, 42, 44, 49, 58, 66, 74, 89, 93, 103, 107, 115, 120, 123, 130, 135, 149, 161, 162, 166, 171, 172, 176, 186, 208, 215, 218, 224, 227, 242, 242, 246, 252, 261, 273, 276, 296, 302, 311, 328, 338, 356, 364, 411, 417, 418, 451, 454, 459, 463, 494, 506, 556, 557, 570, 579, 593, 605, 660, 663, 668, 715, 722, 724, 738, 747, 766, 781, 781], "L": [58, 58, 67, 76, 78, 84, 88, 89, 93, 96, 106, 113, 120, 126, 132, 137, 145, 153, 161, 166, 167, 175, 178, 183, 183, 188, 213, 221, 223, 228, 233, 240, 256, 257, 258, 269, 290, 315, 318, 329, 343, 349, 356, 421, 426, 433, 438, 444, 456, 462, 488, 530, 534, 551, 571, 578, 581, 609, 651, 657, 687, 722, 729, 736, 744, 745, 752, 778, 780], "A": [62, 62, 70, 70, 81, 81, 81, 86, 103, 103, 114, 118, 119, 119, 130, 130, 149, 158, 158, 164, 164, 172, 172, 179, 192, 192, 200, 225, 225, 226, 245, 246, 246, 248, 255, 255, 300, 311, 311, 334, 334, 356, 356, 417, 417, 433, 433, 466, 474, 474, 483, 526, 526, 530, 575, 575, 580, 635, 649, 649, 687, 721, 721, 739, 740, 740, 761, 778, 787]}, "dispersion_cm-1": {"(ζ, 0, 0)": {"ζ = 0": [-57, 0, 0, 0, 84, 87, 89, 90, 95, 105, 106, 112, 114, 115, 120, 149, 151, 152, 158, 171, 181, 182, 188, 190, 195, 214, 217, 219, 220, 237, 248, 255, 257, 269, 273, 274, 292, 300, 320, 325, 339, 353, 358, 408, 409, 433, 446, 454, 455, 470, 494, 507, 548, 551, 572, 580, 597, 616, 656, 657, 670, 716, 720, 726, 737, 749, 765, 779, 782], "ζ = 1/4*": [-46, 26, 29, 54, 73, 75, 79, 89, 95, 98, 103, 116, 119, 122, 126, 137, 155, 155, 160, 169, 174, 179, 182, 186, 204, 214, 216, 221, 230, 235, 247, 250, 254, 266, 272, 275, 295, 300, 315, 327, 338, 354, 361, 410, 411, 426, 450, 454, 456, 467, 494, 507, 552, 553, 571, 579, 595, 611, 658, 660, 669, 715, 721, 725, 738, 748, 766, 780, 782], "ζ = 1/2": [37, 42, 44, 49, 58, 66, 74, 89, 93, 103, 107, 115, 120, 123, 130, 135, 149, 161, 162, 166, 171, 172, 176, 186, 208, 215, 218, 224, 227, 242, 242, 246, 252, 261, 273, 276, 296, 302, 311, 328, 338, 356, 364, 411, 417, 418, 451, 454, 459, 463, 494, 506, 556, 557, 570, 579, 593, 605, 660, 663, 668, 715, 722, 724, 738, 747, 766, 781, 781]}, "(ζ, ζ, 0)": {"ζ = 0": [-57, 0, 0, 0, 84, 87, 89, 90, 95, 105, 106, 112, 114, 115, 120, 149, 151, 152, 158, 171, 181, 182, 188, 190, 195, 214, 217, 219, 220, 237, 248, 255, 257, 269, 273, 274, 292, 300, 320, 325, 339, 353, 358, 408, 409, 433, 446, 454, 455, 470, 494, 507, 548, 551, 572, 580, 597, 616, 656, 657, 670, 716, 720, 726, 737, 749, 765, 779, 782], "ζ = 1/3*": [15, 15, 54, 63, 65, 65, 87, 90, 90, 107, 107, 109, 120, 121, 121, 144, 152, 157, 157, 167, 167, 172, 179, 179, 216, 216, 218, 227, 227, 239, 242, 242, 245, 268, 268, 280, 300, 300, 307, 327, 346, 346, 367, 415, 416, 416, 452, 452, 461, 461, 493, 506, 557, 557, 579, 587, 587, 592, 663, 663, 668, 714, 723, 723, 743, 743, 766, 781, 781], "ζ = 1/2": [37, 42, 44, 49, 58, 66, 74, 89, 93, 103, 107, 115, 120, 123, 130, 135, 149, 161, 162, 166, 171, 172, 176, 186, 208, 215, 218, 224, 227, 242, 242, 246, 252, 261, 273, 276, 296, 302, 311, 328, 338, 356, 364, 411, 417, 418, 451, 454, 459, 463, 494, 506, 556, 557, 570, 579, 593, 605, 660, 663, 668, 715, 722, 724, 738, 747, 766, 781, 781]}, "(0, 0, ζ)": {"ζ = 0": [0, 0, 0, 32, 84, 84, 90, 90, 94, 105, 105, 112, 112, 115, 123, 149, 151, 151, 164, 171, 171, 182, 182, 188, 193, 214, 214, 219, 220, 220, 248, 248, 262, 269, 273, 273, 292, 292, 325, 325, 329, 353, 353, 408, 408, 433, 433, 455, 455, 470, 477, 530, 548, 548, 572, 572, 597, 633, 656, 656, 670, 716, 716, 726, 749, 749, 755, 782, 794], "ζ = 1/4*": [38, 41, 52, 76, 84, 86, 87, 90, 98, 107, 109, 111, 114, 114, 123, 147, 150, 152, 158, 160, 166, 170, 179, 182, 201, 202, 203, 217, 222, 225, 249, 252, 255, 256, 259, 261, 307, 309, 316, 316, 337, 350, 359, 412, 416, 432, 435, 450, 468, 473, 480, 529, 532, 545, 570, 575, 588, 634, 648, 657, 679, 716, 721, 733, 742, 747, 758, 780, 791], "ζ = 1/2": [62, 62, 70, 70, 81, 81, 81, 86, 103, 103, 114, 118, 119, 119, 130, 130, 149, 158, 158, 164, 164, 172, 172, 179, 192, 192, 200, 225, 225, 226, 245, 246, 246, 248, 255, 255, 300, 311, 311, 334, 334, 356, 356, 417, 417, 433, 433, 466, 474, 474, 483, 526, 526, 530, 575, 575, 580, 635, 649, 649, 687, 721, 721, 739, 740, 740, 761, 778, 787]}}, "density_of_states": {"bin_width_cm-1": 40, "percent_of_modes": [1, 7, 10, 8, 9, 8, 8, 4, 5, 1, 5, 6, 2, 4, 5, 1, 4, 2, 7, 3], "percent_imaginary": 0.4}, "mean_frequency_cm-1": null, "zero_point_energy_meV_per_atom": null, "vibrational_entropy_J_per_K_mol_atoms": null, "isochoric_heat_capacity_J_per_K_mol_atoms": null}, "structure": {"cell": {"a": 8.328, "c": 5.238}, "sites": [["La", "3e", 0.4213, 0, 0], ["Zn", "3f", 0.7633, 0, 0.5], ["Ge", "2d", "1/3", "2/3", 0.5502], ["Sb", "1a", 0, 0, 0], ["O", "2d", "1/3", "2/3", 0.2169], ["O", "6g", 0.0837, 0.2238, 0.2192], ["O", "6g", 0.1516, 0.6811, 0.6994]], "relaxed_in": "r²SCAN", "starting_structure": "a measured one from the Crystallography Open Database"}, "ground_state": {"method": "r²SCAN", "program": "our DFT code", "energy_above_hull_meV_per_atom": 3, "magnetic_order": "none"}, "notes_on_the_results": {"notes": ["There are imaginary modes at 1 of the 4 wavevectors that were calculated. The lowest calculated mode is 57i cm⁻¹ at Γ. It has 72% of its kinetic energy on O and 24% on La. O moves furthest. So the crystal would distort at 0 K, unless zero-point motion prevents it. Heat can make such a structure stable, which harmonic phonons can't show.", "The sums over the modes don't count as values, since they need every mode to be real. With every imaginary mode, which is 0.4% of all, taken as a real one of the same size, the sums over the zone give a mean frequency of 339 cm⁻¹, a zero-point energy of 63.1 meV per atom, and at 298 K an entropy of 22.7 and a heat capacity of 19.4 J/(K·mol of atoms). The lowest gap in the spectrum runs from 280 to 290 cm⁻¹.", "The remaining notes are on the crystal's structure and ground state.", "The crystal's relaxation began in space group C2 with 23 atoms in the primitive cell, and ended within 0.03 Å of the higher symmetry of space group P321."]}, "run_times": {"this_property": ["Our DFT code, r²SCAN single point (23 atoms, 72 k-points): 36 s on 4 vCPUs (AMD EPYC).", "Our DFT code, r²SCAN single point, 112 runs: from 13 s (23 atoms, 72 k-points) to 2.1 min (46 atoms, 36 k-points) on 16 vCPUs, summing to 79 min.", "Our DFT code, r²SCAN DFPT permittivity and Born charges with their ground state (23 atoms, 32 k-points, further k-points of its own for the field's response): 31 s on 16 vCPUs (AMD EPYC).", "phonopy, phonon spectrum and thermal properties from given force constants (23 atoms): 7 s on 4 vCPUs (AMD EPYC).", "phonopy, phonon density of states from given force constants (23 atoms): 4 s on 4 vCPUs (AMD EPYC).", "phonopy, phonon dispersion from given force constants (23 atoms): 2 s on 4 vCPUs (AMD EPYC).", "Together these used 21 vCPU-hours."]}}